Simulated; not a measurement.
{"material": "ZrNi on InGaP₂(001)", "family": "metallic compounds on III–V and II–VI semiconductors", "design": {"semiconductor": "InGaP2", "face": "(001)", "contact": "ZrNi"}, "name": "ZrNi on InGaP₂(001)", "semiconductor": "InGaP2", "semiconductor_face": "(001)", "contact": "ZrNi", "contact_structure": "relaxed from COD 2310219", "contact_space_group": "Cmcm", "spin": "none, so any magnetic order is left out", "terminating_element": null, "segregated_element": null, "method": "Periodic cells of alternating semiconductor and contact, each with two interfaces and its own orientation of the contact, which takes the strain. The learned potential PET-MAD chose each cell's endings and arrangement. Our DFT code then relaxed all but the semiconductor's middle in r²SCAN (PAW, 480 eV). A barrier joins r²SCAN's Fermi level to the bulk's HSE06 band edges through the electrostatic potential in that middle, with spin–orbit coupling in the valence edge. It and the interface energy are means of the cell's two interfaces. The interface energy is against the bulk semiconductor and the strained contact, whose strain energy is the learned potential's, at the chemical potentials given, which are in the middle of any range that is left free, and against the pure element for any added atoms. That with no reservoir has each cell at the potentials that favour it least, of those that the two crystals allow with the difference between the two mixed elements held as given. A relaxation has settled once its forces are under 0.12 eV/Å and the next step promises under 0.03 eV, or once they are under 0.35 eV/Å and two steps have gained under 0.03 eV.", "check_against_measurements": {"summary": "This method failed its comparison with measurements on such contacts. Against 47 published barriers of cleanly laid contacts on III–V crystals, nearly all pure metals and two on an antimony-covered face, it was 0.30 eV off (root mean square), and 0.19 eV too low on average. The difference between two contacts on one crystal was 0.22 eV off, which is worse than the 0.17 eV of predicting none, though the difference between two semiconductors under one metal did beat that. These compounds, the ordered alloys and interface energies are unchecked. So these values are this method's, and aren't known to be a real contact's.", "properties": {}}, "notes": ["every interface is clean and at 0 K; the search lets the outer 3 to 4 Å of each crystal mix, which for a reactive metal can take up most or all of the contact, as that may be only 11 Å thick", "the search is short and can miss the lowest arrangement, and the barriers have no image lowering or band bending", "the k-mesh is shifted to leave out the zone's centre, so states at a band's very edge aren't sampled; a negative barrier means that the Fermi level lies in the band, and its size is rough", "VASP supplied the band edges' small steps from the k-mesh to the true extrema, and the spin–orbit shift", "the two mixed elements' chemical potentials differ as the energies of formation of InP and GaP do, or as nearly as the contact allows", "InGaP₂ is an ordered crystal, which stands for the alloy with equal parts"], "caution": "Some of these results are doubtful; see the notes after them.", "electron_barrier_eV": 0.64, "hole_barrier_eV": 1.09, "hse06_band_gap_eV": 1.73, "interface_energy_J_per_m2": -0.89, "interface_energy_with_no_reservoir_J_per_m2": -0.14, "values_are": "means over the cells", "cells_without_a_result": 0, "barrier_standard_error_eV": 0.17, "barrier_standard_error_is": "from the difference between a cell's two interfaces", "chemical_potentials_against_the_elements_eV": {"In": -0.35, "Ga": -0.64, "P": -0.35, "Zr": -0.46, "Ni": -0.46}, "cells": [{"contact_face": "(010)", "contact_strains_percent": [4.4, -0.4], "area_angstrom2": 96.1, "formula": "Ga24In25Ni28P55Zr43", "electron_barrier_eV": 0.64, "hole_barrier_eV": 1.09, "interface_energy_J_per_m2": -0.89, "rough_electron_barriers_at_the_semiconductors_upper_and_lower_faces_from_the_field_in_its_middle_eV": [0.47, 0.81], "k_mesh": [4, 2, 1], "largest_force_eV_per_angstrom": 0.108, "relaxation_settled": true, "thickest_mixed_layer_angstrom": 2.2, "contact_atoms": 71, "contact_atoms_over_3.6_angstrom_from_the_semiconductors": 42, "structure_from_the_learned_potential": {"lattice_angstrom": [[-8.004, 0.0, 0.0], [-4.002, -12.006, 0.0], [-4.424, -3.911, 37.633]], "species": ["Ni", "Ni", "Ni", "Ni", "Ni", "Ni", "Ni", "Zr", "Zr", "Zr", "Zr", "Zr", "Zr", "Zr", "Zr", "Zr", "Zr", "Zr", "Zr", "Zr", "Zr", "P", "P", "P", "P", "P", "P", "P", "In", "In", "In", "In", "In", "In", "P", "P", "P", "P", "P", "P", "Ga", "Ga", "Ga", "Ga", "Ga", "Ga", "P", "P", "P", "P", "P", "P", "In", "In", "In", "In", "In", "In", "P", "P", "P", "P", "P", "P", "Ga", "Ga", "Ga", "Ga", "Ga", "Ga", "P", "P", "P", "P", "P", "P", "In", "In", "In", "In", "In", "In", "P", "P", "P", "P", "P", "P", "Ga", "Ga", "Ga", "Ga", "Ga", "Ga", "P", "P", "P", "P", "P", "P", "In", "In", "In", "In", "In", "In", "P", "P", "P", "P", "P", "P", "Ga", "Ga", "In", "Ga", "Ga", "Ga", "Zr", "Ga", "P", "P", "P", "P", "P", "P", "Zr", "Zr", "Zr", "Zr", "Zr", "Zr", "Zr", "Zr", "Zr", "Zr", "Zr", "Zr", "Zr", "Zr", "Ni", "Ni", "Ni", "Ni", "Ni", "Ni", "Ni", "Ni", "Ni", "Ni", "Ni", "Ni", "Ni", "Ni", "Zr", "Zr", "Zr", "Zr", "Zr", "Zr", "Zr", "Zr", "Zr", "Zr", "Zr", "Zr", "Zr", "Zr", "Ni", "Ni", "Ni", "Ni", "Ni", "Ni", "Ni"], "cartesian_positions_angstrom": [[-5.688, -1.402, -15.474], [-6.316, -6.574, -15.462], [-4.002, -9.992, -15.444], [-3.425, -4.839, -15.44], [-8.581, -3.137, -15.442], [-9.14, -8.265, -15.402], [-6.87, -11.719, -15.407], [-0.276, -0.558, -14.989], [-3.73, -7.422, -14.984], [-6.006, -3.986, -14.95], [-8.891, -5.697, -14.924], [-3.122, -2.278, -14.929], [-6.583, -9.167, -14.9], [-9.43, -10.818, -14.904], [-3.998, -9.993, -12.782], [-5.678, -1.413, -12.758], [-6.326, -6.565, -12.757], [-8.55, -3.109, -12.761], [-3.455, -4.868, -12.76], [-9.233, -8.232, -12.613], [-6.771, -11.756, -12.617], [-0.206, -0.561, -12.344], [-3.794, -7.414, -12.342], [-8.885, -5.634, -12.186], [-3.122, -2.341, -12.185], [-6.004, -3.987, -12.205], [-9.411, -10.857, -12.171], [-6.592, -9.127, -12.166], [-5.983, -6.241, -9.893], [-6.019, -1.744, -9.895], [-9.843, -6.591, -9.847], [-2.159, -1.391, -9.847], [-9.89, -9.542, -9.815], [-6.118, -10.452, -9.818], [-4.002, -10.001, -8.455], [-3.918, -6.003, -8.421], [-8.086, -1.992, -8.427], [-4.062, -2.005, -8.281], [-7.942, -5.987, -8.278], [-8.004, -9.999, -8.22], [-7.961, -7.972, -6.953], [-8.027, -3.968, -7.037], [-3.99, -7.998, -7.071], [-3.976, -4.022, -7.035], [-8.042, -12.027, -6.953], [-0.006, 0.002, -7.073], [-10.007, -8.007, -5.722], [-1.999, -4.002, -5.712], [-5.948, -8.005, -5.708], [-6.001, -4.002, -5.743], [-10.054, -12.006, -5.707], [-5.994, -12.004, -5.723], [-10.005, -10.005, -4.164], [-2.001, -6.003, -4.164], [-6.003, -10.005, -4.164], [-6.003, -6.003, -4.164], [-6.003, -2.001, -4.164], [-2.001, -2.001, -4.164], [-8.004, -10.005, -2.616], [-8.004, -6.003, -2.616], [-4.002, -10.005, -2.616], [-4.002, -6.003, -2.616], [-4.002, -2.001, -2.616], [-8.004, -2.001, -2.616], [-8.004, -8.004, -1.308], [-8.004, -4.002, -1.308], [-4.002, -8.004, -1.308], [-4.002, -4.002, -1.308], [-8.004, -12.006, -1.308], [0.0, 0.0, -1.308], [-10.005, -8.004, 0.0], [-2.001, -4.002, 0.0], [-6.003, -8.004, 0.0], [-6.003, -4.002, 0.0], [-10.005, -12.006, 0.0], [-6.003, -12.006, 0.0], [-10.005, -10.005, 1.549], [-2.001, -6.003, 1.549], [-6.003, -10.005, 1.549], [-6.003, -6.003, 1.549], [-6.003, -2.001, 1.549], [-2.001, -2.001, 1.549], [-8.004, -10.005, 3.098], [-8.004, -6.003, 3.098], [-4.002, -10.005, 3.098], [-4.002, -6.003, 3.098], [-4.002, -2.001, 3.098], [-8.004, -2.001, 3.098], [-8.004, -8.004, 4.406], [-8.004, -4.002, 4.406], [-4.002, -8.004, 4.406], [-4.002, -4.002, 4.406], [-8.004, -12.006, 4.406], [0.0, 0.0, 4.406], [-10.004, -8.026, 5.682], [-1.989, -4.039, 5.717], [-6.005, -7.99, 5.769], [-6.008, -4.09, 5.74], [-10.017, -11.99, 5.69], [-5.997, -11.938, 5.732], [-6.013, -2.019, 7.126], [-1.934, -1.985, 7.157], [-10.075, -10.006, 7.25], [-9.94, -6.062, 7.253], [-5.999, -9.969, 7.361], [-6.034, -6.034, 7.416], [-3.962, -1.812, 8.672], [-3.913, -6.187, 8.806], [-8.089, -9.791, 8.798], [-7.987, -1.976, 8.822], [-3.994, -10.07, 8.961], [-8.063, -5.988, 9.035], [-8.53, -11.715, 10.043], [-8.709, -3.912, 10.071], [-3.468, -4.094, 10.205], [-3.538, -8.084, 10.207], [-8.812, -7.992, 10.205], [-11.564, -11.954, 10.382], [-5.819, -2.121, 10.401], [-5.019, -7.038, 12.167], [-7.411, -3.52, 12.182], [-1.604, -0.292, 12.268], [-7.522, -8.67, 12.34], [-10.574, -10.569, 12.509], [-2.472, -5.505, 12.597], [-4.552, -1.814, 12.646], [-10.218, -8.078, 12.778], [-2.007, -2.875, 12.795], [-5.065, -9.811, 12.858], [-8.071, -11.284, 12.861], [-7.764, -6.052, 12.872], [-4.953, -4.335, 12.958], [-7.122, -1.006, 13.055], [-7.802, -8.726, 15.072], [-4.949, -7.097, 15.067], [-1.582, -0.204, 15.093], [-7.394, -3.584, 15.097], [-2.177, -5.337, 15.171], [-10.681, -10.467, 15.182], [-4.479, -1.896, 15.216], [-7.531, -6.155, 15.558], [-5.276, -9.639, 15.581], [-1.902, -2.761, 15.624], [-8.092, -11.302, 15.646], [-10.395, -7.914, 15.66], [-4.808, -4.503, 15.663], [-7.048, -1.041, 15.73], [-2.98, -1.027, 17.276], [-5.937, -2.78, 17.297], [-8.704, -4.46, 17.254], [-6.395, -7.894, 17.205], [-3.615, -6.214, 17.257], [-9.222, -9.596, 17.271], [-4.188, -11.338, 17.284], [-5.573, -0.174, 17.838], [-8.471, -1.898, 17.837], [-3.312, -3.619, 17.822], [-8.985, -7.04, 17.794], [-6.162, -5.344, 17.796], [-3.848, -8.776, 17.806], [-6.707, -10.459, 17.802], [-2.994, -1.029, 20.011], [-5.866, -2.763, 20.014], [-8.708, -4.464, 20.014], [-6.425, -7.9, 19.987], [-3.559, -6.192, 19.995], [-9.292, -9.608, 20.007], [-4.151, -11.333, 20.031], [-5.602, -0.203, 20.554], [-8.429, -1.895, 20.597], [-3.25, -3.589, 20.544], [-8.977, -7.04, 20.547], [-6.159, -5.343, 20.552], [-3.869, -8.757, 20.555], [-6.693, -10.454, 20.557]]}, "structure_relaxed_in_r2scan": {"lattice_angstrom": [[-8.004, 0.0, 0.0], [-4.002, -12.006, 0.0], [-4.431, -3.907, 37.652]], "species": ["Ni", "Ni", "Ni", "Ni", "Ni", "Ni", "Ni", "Zr", "Zr", "Zr", "Zr", "Zr", "Zr", "Zr", "Zr", "Zr", "Zr", "Zr", "Zr", "Zr", "Zr", "P", "P", "P", "P", "P", "P", "P", "In", "In", "In", "In", "In", "In", "P", "P", "P", "P", "P", "P", "Ga", "Ga", "Ga", "Ga", "Ga", "Ga", "P", "P", "P", "P", "P", "P", "In", "In", "In", "In", "In", "In", "P", "P", "P", "P", "P", "P", "Ga", "Ga", "Ga", "Ga", "Ga", "Ga", "P", "P", "P", "P", "P", "P", "In", "In", "In", "In", "In", "In", "P", "P", "P", "P", "P", "P", "Ga", "Ga", "Ga", "Ga", "Ga", "Ga", "P", "P", "P", "P", "P", "P", "In", "In", "In", "In", "In", "In", "P", "P", "P", "P", "P", "P", "Ga", "Ga", "In", "Ga", "Ga", "Ga", "Zr", "Ga", "P", "P", "P", "P", "P", "P", "Zr", "Zr", "Zr", "Zr", "Zr", "Zr", "Zr", "Zr", "Zr", "Zr", "Zr", "Zr", "Zr", "Zr", "Ni", "Ni", "Ni", "Ni", "Ni", "Ni", "Ni", "Ni", "Ni", "Ni", "Ni", "Ni", "Ni", "Ni", "Zr", "Zr", "Zr", "Zr", "Zr", "Zr", "Zr", "Zr", "Zr", "Zr", "Zr", "Zr", "Zr", "Zr", "Ni", "Ni", "Ni", "Ni", "Ni", "Ni", "Ni"], "cartesian_positions_angstrom": [[-5.669, -1.402, -15.52], [-6.328, -6.576, -15.505], [-4.001, -9.998, -15.481], [-3.441, -4.848, -15.478], [-8.57, -3.133, -15.48], [-9.117, -8.259, -15.457], [-6.89, -11.734, -15.463], [-0.277, -0.557, -14.987], [-3.716, -7.431, -14.98], [-6.004, -3.986, -14.922], [-8.901, -5.681, -14.907], [-3.108, -2.301, -14.912], [-6.574, -9.179, -14.891], [-9.429, -10.814, -14.89], [-3.999, -9.995, -12.764], [-5.694, -1.409, -12.731], [-6.312, -6.572, -12.729], [-8.553, -3.114, -12.736], [-3.457, -4.868, -12.74], [-9.27, -8.206, -12.572], [-6.736, -11.784, -12.575], [-0.201, -0.558, -12.366], [-3.802, -7.425, -12.361], [-8.865, -5.629, -12.184], [-3.143, -2.353, -12.187], [-6.004, -3.991, -12.228], [-9.412, -10.835, -12.183], [-6.59, -9.157, -12.18], [-6.012, -6.238, -9.897], [-5.992, -1.753, -9.899], [-9.851, -6.592, -9.863], [-2.154, -1.402, -9.863], [-9.896, -9.546, -9.851], [-6.111, -10.455, -9.85], [-4.001, -10.004, -8.458], [-3.927, -5.995, -8.426], [-8.077, -2.007, -8.429], [-4.045, -2.015, -8.265], [-7.96, -5.988, -8.263], [-8.004, -10.003, -8.244], [-7.963, -7.979, -6.964], [-8.032, -3.969, -7.032], [-3.995, -7.995, -7.085], [-3.972, -4.031, -7.031], [-8.044, -12.029, -6.965], [-0.005, -0.008, -7.086], [-10.01, -8.009, -5.72], [-2.0, -4.001, -5.696], [-5.953, -8.004, -5.704], [-6.002, -4.001, -5.737], [-10.054, -12.005, -5.705], [-5.997, -12.0, -5.722], [-10.005, -10.005, -4.164], [-2.001, -6.003, -4.164], [-6.003, -10.005, -4.164], [-6.003, -6.003, -4.164], [-6.003, -2.001, -4.164], [-2.001, -2.001, -4.164], [-8.004, -10.005, -2.616], [-8.004, -6.003, -2.616], [-4.002, -10.005, -2.616], [-4.002, -6.003, -2.616], [-4.002, -2.001, -2.616], [-8.004, -2.001, -2.616], [-8.004, -8.004, -1.308], [-8.004, -4.002, -1.308], [-4.002, -8.004, -1.308], [-4.002, -4.002, -1.308], [-8.004, -12.006, -1.308], [0.0, 0.0, -1.308], [-10.005, -8.004, 0.0], [-2.001, -4.002, 0.0], [-6.003, -8.004, 0.0], [-6.003, -4.002, 0.0], [-10.005, -12.006, 0.0], [-6.003, -12.006, 0.0], [-10.005, -10.005, 1.549], [-2.001, -6.003, 1.549], [-6.003, -10.005, 1.549], [-6.003, -6.003, 1.549], [-6.003, -2.001, 1.549], [-2.001, -2.001, 1.549], [-8.004, -10.005, 3.098], [-8.004, -6.003, 3.098], [-4.002, -10.005, 3.098], [-4.002, -6.003, 3.098], [-4.002, -2.001, 3.098], [-8.004, -2.001, 3.098], [-8.004, -8.004, 4.406], [-8.004, -4.002, 4.406], [-4.002, -8.004, 4.406], [-4.002, -4.002, 4.406], [-8.004, -12.006, 4.406], [0.0, 0.0, 4.406], [-10.002, -8.028, 5.7], [-1.984, -4.029, 5.721], [-6.002, -7.984, 5.755], [-6.002, -4.105, 5.722], [-10.014, -11.99, 5.689], [-5.993, -11.939, 5.717], [-5.979, -2.044, 7.115], [-1.924, -1.968, 7.172], [-10.075, -10.021, 7.275], [-9.912, -6.05, 7.271], [-5.986, -9.965, 7.344], [-6.024, -6.042, 7.425], [-3.954, -1.814, 8.666], [-3.9, -6.172, 8.792], [-8.064, -9.818, 8.79], [-7.943, -2.007, 8.772], [-4.011, -10.073, 8.971], [-8.034, -5.997, 9.065], [-8.404, -11.759, 10.036], [-8.715, -3.902, 10.074], [-3.475, -4.084, 10.203], [-3.53, -8.072, 10.206], [-8.782, -8.02, 10.204], [-11.615, -11.948, 10.414], [-5.847, -2.124, 10.421], [-5.047, -7.044, 12.19], [-7.408, -3.475, 12.198], [-1.653, -0.293, 12.262], [-7.53, -8.625, 12.37], [-10.609, -10.526, 12.514], [-2.441, -5.497, 12.56], [-4.568, -1.784, 12.651], [-10.223, -8.06, 12.752], [-1.988, -2.895, 12.796], [-5.097, -9.828, 12.853], [-8.126, -11.258, 12.838], [-7.82, -5.98, 12.816], [-4.945, -4.292, 12.898], [-7.145, -0.964, 13.032], [-7.822, -8.732, 15.056], [-4.961, -7.118, 15.066], [-1.595, -0.204, 15.086], [-7.399, -3.574, 15.054], [-2.192, -5.333, 15.136], [-10.698, -10.47, 15.174], [-4.5, -1.879, 15.216], [-7.52, -6.153, 15.582], [-5.306, -9.642, 15.62], [-1.911, -2.747, 15.636], [-8.107, -11.304, 15.677], [-10.404, -7.905, 15.682], [-4.816, -4.511, 15.674], [-7.052, -1.034, 15.774], [-2.99, -1.028, 17.294], [-5.94, -2.779, 17.303], [-8.703, -4.457, 17.245], [-6.418, -7.905, 17.225], [-3.617, -6.218, 17.262], [-9.228, -9.588, 17.278], [-4.201, -11.339, 17.303], [-5.587, -0.167, 17.854], [-8.471, -1.906, 17.846], [-3.31, -3.622, 17.811], [-9.003, -7.027, 17.782], [-6.165, -5.344, 17.784], [-3.848, -8.782, 17.814], [-6.711, -10.464, 17.818], [-2.993, -1.03, 20.03], [-5.868, -2.772, 20.025], [-8.703, -4.474, 20.026], [-6.435, -7.893, 19.999], [-3.563, -6.189, 20.017], [-9.302, -9.602, 20.025], [-4.159, -11.324, 20.052], [-5.608, -0.208, 20.568], [-8.433, -1.898, 20.61], [-3.246, -3.585, 20.549], [-8.987, -7.044, 20.554], [-6.162, -5.346, 20.558], [-3.882, -8.751, 20.566], [-6.705, -10.451, 20.57]]}}], "notes_on_the_results": {"notes": ["in cell 1 the two interfaces together are rich in the semiconductor's anions, as the search could choose among a face's endings and add atoms; a real contact with fewer to draw on could have another barrier", "in its cell the two crystals have mixed, so the interface isn't abrupt: the barrier there is that of the mixed layer found, and not of the contact's own crystal and face, and the interface energy includes the heat of that reaction, as far as this thin cell and short search let it go", "the search could add or remove atoms at the chemical potentials given, as if from a reservoir, and the interface energy includes what that gained; had the two crystals been their only source, with pure elements left over or the alloy's proportions shifted, the same cells would give −0.14 J/m², or less if those elements reacted in turn", "along (001) this ordered alloy is a stack of pure planes, and the search tried only three of each face's four endings, so which parent compound's layer meets the contact, and a surplus of up to a plane, may come from that limit or from only a slight preference"]}, "run_times": ["structure search with the learned potential PET-MAD (175 atoms): 702 s on 16 vCPUs (AMD EPYC).", "r²SCAN relaxation in our DFT code (175 atoms): 479 s on 16 vCPUs (AMD EPYC).", "r²SCAN single point in our DFT code (175 atoms): 795 s on 16 vCPUs (AMD EPYC)."]}